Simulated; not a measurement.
{"formula": "FeNi3", "space_group": "Pm-3m", "property": "the elastic constants, and the bulk, shear and Young's moduli", "method": {"name": "small strains, starting from the crystal as relaxed in r²SCAN+D3", "program": "our DFT code", "run_in": "r²SCAN+D3", "as_run": ["Our DFT code strained the relaxed crystal, in r²SCAN+D3."], "in_general": "The cell is strained slightly along each independent direction, its atoms are relaxed, and the elastic constants are read from the stresses, in the ground state's own method and magnetic order. The moduli are Hill's means for a dense polycrystal at 0 K. They say how a perfect crystal gives at first, and nothing of when it yields or breaks. Our DFT code, VASP or ABINIT gives the forces and stresses, and our own scripts fit the constants to them. Outside our DFT code they also relax the atoms, and they correct VASP's stress for its cutoff."}, "notes": ["Our DFT code strained the relaxed crystal, in r²SCAN+D3."], "values": {"bulk_modulus_in_GPa": 219, "shear_modulus_in_GPa": 110, "Young's_modulus_in_GPa": 282}, "structure": {"cell": {"a": 3.497}, "sites": [["Fe", "1a", 0, 0, 0], ["Ni", "3c", 0, 0.5, 0.5]], "relaxed_in": "r²SCAN+D3", "starting_structure": "a measured one from the Crystallography Open Database"}, "notes_on_the_results": {"notes": ["Elastic constants in GPa (atoms relaxed under strains of about 2%): C₁₁ = 307, C₁₂ = 174, C₄₄ = 153.", "A polycrystal, by Hill's mean: bulk modulus 219 GPa, shear modulus 110 GPa, Young's modulus 282 GPa, Poisson's ratio 0.28."]}, "run_times": {"this_calculation": ["Our DFT code, r²SCAN+D3 relaxation in a fixed cell for the elastic constants, 3 runs (4 atoms, 21×21×21 k-mesh, spin-polarised, 1 step): 18 to 79 s each on 16 vCPUs (AMD EPYC), summing to 2.8 min."]}}